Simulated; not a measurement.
{"formula": "Rb3HPo", "space_group": "Pm-3m", "property": "Bader charges", "method": {"name": "r²SCAN+rVV10, with Bader's analysis of the density", "program": "our DFT code", "known_error": "In our tests on over 100 crystals, our DFT code's and VASP's mean charges of an element differed by 0.01 e in the median, and by about 0.3 e at most, in perchlorates, where our DFT code's match a calculation with all the electrons."}, "notes": ["A Bader charge is not an oxidation state: in a salt it's usually smaller, and in an alloy it also counts how the atoms share the space.", "Our own script averages the atoms' charges, and gives any maximum of the density on a bond between two like atoms of a non-metal or metalloid to those atoms.", "The values leave out spin–orbit coupling.", "The remaining notes are on the crystal's structure and ground state.", "Nearly all the compounds of Po from which the hull is built are copies of like elements' compounds, so a missing competing phase is likelier than usual.", "Without spin–orbit coupling, the gap in r²SCAN+rVV10 of a compound of Pb, Bi or Po can be far wider than the real one, as it is in PbTe and Bi₂Te₃.", "With spin–orbit coupling a gap in r²SCAN+rVV10 is usually too narrow, so it needn't be nearer the real one than the gap without."], "structure": {"cell": {"a": 5.623}, "sites": [["Rb", "3c", 0, 0.5, 0.5], ["H", "1b", 0.5, 0.5, 0.5], ["Po", "1a", 0, 0, 0]], "relaxed_in": "r²SCAN+rVV10", "starting_structure": "a guess, made by putting other elements into another crystal's structure, with its cell estimated from like compounds, by learned potentials and a fit to DFT's volumes"}, "values": {"mean_charges_e": {"Rb": 0.75, "H": -0.76, "Po": -1.49}, "mean_basin_volumes_Å3": {"Rb": 30.3, "H": 15.9, "Po": 71.0}}, "ground_state": {"method": "r²SCAN+rVV10", "program": "our DFT code", "energy_above_hull_meV_per_atom": 0, "magnetic_order": "none"}, "run_times": {"this_property": ["Our DFT code, r²SCAN+rVV10 single point with Bader charges (5 atoms, 256 k-points): 12 s on 4 vCPUs (Intel Xeon)."]}}